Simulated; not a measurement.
{"material": "amorphous AlTaO₄ on InGaSb₂", "family": "amorphous insulators on silicon, germanium and other cubic channels", "design": {"channel": "InGaSb2", "host": "Ta", "guest": "Al", "share": 0.5, "nitrogen": 0}, "what": "one cell of amorphous AlTaO₄", "formula": "Al18Ta18O72", "method": "Quenched from the melt with the learned potential PET-MAD, which also gave the vibrations, and relaxed with its cell in r²SCAN (our DFT code). The gap with vibrations is from one snapshot, so its difference from the gap at rest is noisy. A gap is at Γ. It passes over one filled level for every 20 anions, and up to as many empty ones that are spread over fewer than ten atoms. The optical permittivity is from r²SCAN in VASP.", "check_against_measurements": {"summary": "This method failed its check, against internal photoemission from one group on 12 channels and photoemission from seven groups on silicon. Between channels, a change in the insulator's conduction edge over the channel's valence edge was 0.68 eV off (root mean square), where 0.5 was allowed and predicting no change gives 0.70. A change of insulator was 0.69 eV off for electrons, against 0.64, and 0.87 for holes, against 0.92. Without silica, both were about twice as far off as predicting no change. Against internal photoemission, the conduction edges of insulators other than silica lay 0.5 eV too low on silicon, on average, and 0.5 eV too high on germanium. Barriers for holes were 0.7 eV too high on average, and Al₂O₃'s and HfO₂'s on silicon 0.9 to 2.3 eV too high. Nine of the alloy channels weren't compared, SiGe among them. The channel's gap, which the barrier for electrons subtracts, is unchecked, as are the density, the permittivity and the bonds.", "properties": {}}, "caveats": ["By our own rule, a cell is partly crystallised if its cations' strongest Bragg peak is over half a perfect crystal's. Glassy ones have 0.15 to 0.4 of it, and some lie between.", "The hybrid's gaps of these glasses can miss those of real films by about 2 eV either way. Silica's is 9.9 eV against a measured 8.9 (Afanas'ev and Stesmans, 2000)."], "quench_ps": 14.1, "partly_crystallised": false, "density_g_cm3": 5.357, "optical_permittivity_zz": 3.327, "gap_ev": {"r2scan": 4.18, "hse06": 5.302, "dielectric_dependent_pbe0": 6.562, "dielectric_dependent_pbe0_with_vibrations": 6.392}, "cations": {"Al": {"anions_around": 4.5, "median_bond_angstrom": 1.803}, "Ta": {"anions_around": 5.778, "median_bond_angstrom": 1.987}}, "largest_force_left_ev_angstrom": 0.031, "structure_from_learned_potential": {"lattice_angstrom": [[11.516, 0.0, 0.0], [0.0, 11.516, 0.0], [0.0, 0.0, 11.516]], "sites_fractional": [["O", 0.1607, 0.4104, 0.6512], ["Al", 0.3153, 0.1116, 0.3319], ["O", 0.9389, 0.7158, 0.9329], ["O", 0.9728, 0.2973, 0.7113], ["Ta", 0.4337, 0.4673, 0.8978], ["Al", 0.357, 0.6549, 0.7383], ["O", 0.0786, 0.8529, 0.2341], ["O", 0.969, 0.0907, 0.8413], ["Al", 0.9708, 0.494, 0.4074], ["O", 0.7767, 0.8771, 0.599], ["O", 0.0439, 0.6519, 0.1734], ["O", 0.1467, 0.6675, 0.9829], ["Ta", 0.2795, 0.003, 0.0593], ["O", 0.091, 0.0052, 0.05], ["O", 0.0475, 0.6254, 0.405], ["O", 0.143, 0.0054, 0.6577], ["Al", 0.1639, 0.7469, 0.1324], ["Al", 0.7578, 0.1591, 0.1316], ["O", 0.5821, 0.8288, 0.7716], ["O", 0.4227, 0.132, 0.7588], ["O", 0.8906, 0.0669, 0.1903], ["O", 0.0459, 0.0364, 0.3901], ["O", 0.6664, 0.6703, 0.4549], ["O", 0.3218, 0.5068, 0.7698], ["O", 0.5935, 0.2366, 0.137], ["Al", 0.2271, 0.3763, 0.7909], ["Ta", 0.721, 0.4985, 0.8631], ["O", 0.5241, 0.4832, 0.0429], ["O", 0.8661, 0.4675, 0.8015], ["O", 0.9215, 0.4858, 0.5527], ["O", 0.8129, 0.7747, 0.3284], ["O", 0.7632, 0.6504, 0.1285], ["O", 0.1873, 0.2168, 0.7901], ["Ta", 0.4023, 0.072, 0.6124], ["Ta", 0.832, 0.4505, 0.166], ["Ta", 0.0418, 0.0282, 0.2179], ["O", 0.7896, 0.9945, 0.382], ["O", 0.9881, 0.8331, 0.4533], ["O", 0.3533, 0.3252, 0.8735], ["O", 0.8607, 0.9272, 0.9286], ["Ta", 0.2374, 0.3391, 0.5146], ["O", 0.123, 0.434, 0.889], ["Al", 0.5706, 0.7406, 0.9031], ["O", 0.243, 0.2498, 0.3542], ["O", 0.3266, 0.458, 0.4513], ["O", 0.4579, 0.1227, 0.3067], ["O", 0.7031, 0.6575, 0.9054], ["O", 0.0454, 0.6137, 0.7411], ["Ta", 0.9913, 0.4696, 0.6939], ["Al", 0.5478, 0.8566, 0.1136], ["O", 0.773, 0.1616, 0.985], ["Ta", 0.8902, 0.9521, 0.4963], ["Ta", 0.8126, 0.7735, 0.0091], ["Al", 0.0885, 0.718, 0.8453], ["O", 0.4827, 0.7213, 0.0666], ["O", 0.5544, 0.4593, 0.4829], ["Ta", 0.5895, 0.5888, 0.571], ["Ta", 0.1161, 0.5118, 0.0299], ["O", 0.2621, 0.8427, 0.0666], ["Al", 0.1446, 0.0521, 0.5092], ["O", 0.5075, 0.6185, 0.2921], ["O", 0.3504, 0.9334, 0.6694], ["Ta", 0.6519, 0.9392, 0.6805], ["Ta", 0.4097, 0.5924, 0.144], ["O", 0.6703, 0.0328, 0.1811], ["O", 0.5795, 0.4164, 0.8342], ["O", 0.3523, 0.2373, 0.5698], ["Ta", 0.6899, 0.6547, 0.2841], ["Al", 0.4533, 0.484, 0.3714], ["O", 0.435, 0.4262, 0.2313], ["O", 0.2909, 0.0414, 0.4674], ["Al", 0.8154, 0.0683, 0.8843], ["O", 0.4533, 0.9787, 0.1089], ["O", 0.4663, 0.6388, 0.8521], ["O", 0.2765, 0.6576, 0.1991], ["Ta", 0.0472, 0.158, 0.7053], ["Al", 0.5307, 0.1027, 0.1804], ["O", 0.5559, 0.0217, 0.576], ["Al", 0.2236, 0.9087, 0.761], ["Al", 0.0117, 0.9649, 0.9237], ["Al", 0.319, 0.1627, 0.8688], ["O", 0.8081, 0.2958, 0.1839], ["O", 0.3171, 0.5215, 0.0167], ["O", 0.243, 0.7495, 0.768], ["O", 0.9352, 0.0707, 0.5995], ["Al", 0.7562, 0.9176, 0.2494], ["O", 0.6702, 0.476, 0.2338], ["O", 0.0976, 0.394, 0.4273], ["Ta", 0.9762, 0.7285, 0.3081], ["O", 0.1235, 0.1985, 0.5533], ["O", 0.9677, 0.4052, 0.275], ["O", 0.684, 0.5599, 0.6944], ["O", 0.7492, 0.4422, 0.0119], ["Al", 0.5671, 0.3841, 0.1565], ["O", 0.7185, 0.0503, 0.7689], ["O", 0.6452, 0.8462, 0.9939], ["O", 0.6291, 0.8155, 0.2376], ["O", 0.2322, 0.042, 0.2208], ["O", 0.0715, 0.1958, 0.1958], ["O", 0.849, 0.5665, 0.3134], ["O", 0.3349, 0.1555, 0.0216], ["Ta", 0.1168, 0.3279, 0.2686], ["O", 0.0853, 0.8704, 0.8355], ["O", 0.4492, 0.6569, 0.6152], ["O", 0.8561, 0.8555, 0.1409], ["O", 0.9631, 0.4736, 0.0578], ["O", 0.2663, 0.0053, 0.8832], ["O", 0.1808, 0.4217, 0.1562]]}, "structure_after_r2scan": {"lattice_angstrom": [[11.518, 0.069, 0.067], [0.069, 11.484, -0.077], [0.067, -0.077, 11.47]], "sites_fractional": [["O", 0.1594, 0.4095, 0.6529], ["Al", 0.3145, 0.1116, 0.329], ["O", 0.9407, 0.7155, 0.9337], ["O", 0.9704, 0.2988, 0.7113], ["Ta", 0.4336, 0.4648, 0.8975], ["Al", 0.3584, 0.6524, 0.7386], ["O", 0.0785, 0.8526, 0.2303], ["O", 0.9675, 0.0902, 0.8409], ["Al", 0.9701, 0.495, 0.4091], ["O", 0.7792, 0.8768, 0.6005], ["O", 0.0488, 0.6506, 0.169], ["O", 0.1503, 0.6708, 0.9808], ["Ta", 0.2791, 0.0032, 0.0553], ["O", 0.0919, 0.0044, 0.0482], ["O", 0.0472, 0.6254, 0.401], ["O", 0.1403, 0.0034, 0.6547], ["Al", 0.167, 0.7505, 0.1301], ["Al", 0.7575, 0.1609, 0.1333], ["O", 0.5833, 0.8233, 0.7723], ["O", 0.4218, 0.1284, 0.7542], ["O", 0.8909, 0.0703, 0.1906], ["O", 0.0449, 0.0381, 0.3888], ["O", 0.6694, 0.6689, 0.4579], ["O", 0.3223, 0.505, 0.7693], ["O", 0.593, 0.2379, 0.1359], ["Al", 0.2256, 0.3775, 0.7927], ["Ta", 0.7197, 0.4932, 0.8663], ["O", 0.5255, 0.4853, 0.0417], ["O", 0.868, 0.4706, 0.8067], ["O", 0.9195, 0.4879, 0.5545], ["O", 0.8113, 0.7774, 0.3306], ["O", 0.7643, 0.6515, 0.1296], ["O", 0.1852, 0.2173, 0.7909], ["Ta", 0.4028, 0.0679, 0.6065], ["Ta", 0.8318, 0.4498, 0.1688], ["Ta", 0.0411, 0.0298, 0.2176], ["O", 0.7888, 0.9986, 0.3839], ["O", 0.9896, 0.8354, 0.4493], ["O", 0.3511, 0.3238, 0.8728], ["O", 0.8599, 0.928, 0.9302], ["Ta", 0.2384, 0.3384, 0.5138], ["O", 0.1215, 0.4391, 0.891], ["Al", 0.5711, 0.7371, 0.9044], ["O", 0.2426, 0.2503, 0.353], ["O", 0.328, 0.4574, 0.4532], ["O", 0.4572, 0.1242, 0.3055], ["O", 0.7037, 0.6532, 0.9071], ["O", 0.0458, 0.6158, 0.7386], ["Ta", 0.9914, 0.4713, 0.6944], ["Al", 0.5472, 0.8563, 0.1144], ["O", 0.7755, 0.1651, 0.9866], ["Ta", 0.8888, 0.9536, 0.4966], ["Ta", 0.8127, 0.7731, 0.0107], ["Al", 0.0914, 0.7182, 0.844], ["O", 0.4861, 0.72, 0.0673], ["O", 0.5576, 0.4565, 0.4807], ["Ta", 0.5923, 0.5844, 0.5724], ["Ta", 0.1144, 0.5173, 0.0351], ["O", 0.2683, 0.8426, 0.0627], ["Al", 0.1443, 0.0506, 0.5071], ["O", 0.5049, 0.6228, 0.2977], ["O", 0.3483, 0.9311, 0.6634], ["Ta", 0.6511, 0.9362, 0.6828], ["Ta", 0.4107, 0.5932, 0.1465], ["O", 0.6712, 0.0347, 0.1818], ["O", 0.5794, 0.4087, 0.8362], ["O", 0.3524, 0.2352, 0.5678], ["Ta", 0.6874, 0.6579, 0.2872], ["Al", 0.4546, 0.4862, 0.3733], ["O", 0.4374, 0.4297, 0.2313], ["O", 0.2904, 0.0393, 0.4629], ["Al", 0.8135, 0.0687, 0.8845], ["O", 0.4545, 0.98, 0.1075], ["O", 0.4661, 0.6358, 0.8525], ["O", 0.2776, 0.6631, 0.201], ["Ta", 0.0462, 0.1591, 0.7053], ["Al", 0.5306, 0.1045, 0.1778], ["O", 0.5573, 0.0151, 0.5736], ["Al", 0.2218, 0.9074, 0.7567], ["Al", 0.0099, 0.9654, 0.9232], ["Al", 0.318, 0.1617, 0.8657], ["O", 0.8038, 0.2966, 0.1912], ["O", 0.3179, 0.5219, 0.0197], ["O", 0.2436, 0.7486, 0.7662], ["O", 0.9323, 0.0733, 0.5994], ["Al", 0.7547, 0.919, 0.2519], ["O", 0.6687, 0.4813, 0.236], ["O", 0.0985, 0.3958, 0.4282], ["Ta", 0.9751, 0.7289, 0.3066], ["O", 0.1236, 0.1979, 0.5533], ["O", 0.9654, 0.4034, 0.2789], ["O", 0.6825, 0.5498, 0.6968], ["O", 0.7479, 0.4388, 0.0163], ["Al", 0.5706, 0.387, 0.1541], ["O", 0.7135, 0.0489, 0.7728], ["O", 0.646, 0.8449, 0.9945], ["O", 0.627, 0.8179, 0.24], ["O", 0.2314, 0.0419, 0.2186], ["O", 0.0719, 0.1963, 0.1937], ["O", 0.85, 0.5699, 0.3131], ["O", 0.338, 0.1536, 0.0186], ["Ta", 0.1159, 0.3289, 0.2677], ["O", 0.0835, 0.8704, 0.8326], ["O", 0.4504, 0.6526, 0.6142], ["O", 0.8566, 0.8566, 0.1429], ["O", 0.9628, 0.4713, 0.0616], ["O", 0.2651, 0.0048, 0.879], ["O", 0.1809, 0.4231, 0.1569]]}, "run_times": ["r²SCAN and HSE06 on the channel's crystal in our DFT code (8 atoms): 296 s on 16 vCPUs (Intel Xeon).", "melt, quench and vibrations of the glass with PET-MAD, 6 runs (108 atoms): 1,697 to 1,790 s each on 4 vCPUs (AMD EPYC).", "r²SCAN relaxation of the glass in our DFT code, 6 runs (108 atoms): 125 to 575 s each on 16 vCPUs (AMD EPYC).", "levels of the glass in our DFT code, once with HSE06 and twice with dielectric-dependent PBE0, 6 runs (108 atoms): 189 to 618 s each on 16 vCPUs (AMD EPYC, Intel Xeon).", "melt and quench of the insulator on the channel with PET-MAD, 10 runs (274 atoms): 667 to 1,857 s each on 16 vCPUs (AMD EPYC, Intel Xeon).", "r²SCAN relaxation of the stack in our DFT code, 10 runs (274 atoms): 377 to 624 s each on 16 vCPUs (AMD EPYC, Intel Xeon)."]}